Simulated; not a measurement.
{"formula": "Sr2TbCu2GaO7", "space_group": "Ima2", "property": "magnetic ordering temperature, exchange couplings and magnons", "method": {"name": "r²SCAN linear response, with a classical Monte Carlo", "program": "Our DFT code and UppASD 6.0.2"}, "notes": ["These values belong to the calculated collinear order, which may well not be the real one, and another order would have others.", "The spins are turned slightly, with all the electrons free to relax, and the energy is mapped on E = −Σ J e·e over pairs of unit vectors, so a positive J favours parallel spins.", "The response leaves out the U with which the crystal was relaxed.", "The Curie–Weiss temperature is much rougher than an ordering temperature, and can have the wrong sign where couplings compete.", "A coupling's neighbours are the number of such pairs that an atom of its first site has, on average.", "With the same couplings, quantum spins S would have mean-field and Curie–Weiss temperatures (S + 1)/S times as large as these classical ones.", "The remaining notes are on the crystal's structure and ground state.", "Tb is calculated as trivalent, with its 4f electrons held in the core, so their moment and levels are left out. Its PAW file is pslibrary's, regenerated with an added f projector that was set by agreement with VASP.", "Tb's filled 4f level can really lie above the anions' bands, and narrow the gap greatly.", "In our tests on ten oxides and oxychlorides of divalent Cu, the gap in r²SCAN with a U missed measured ones by 0.4 eV on average, and was from 1.0 too narrow to 0.4 too wide.", "r²SCAN+U can choose the wrong magnetic order, or give one to a crystal that really has none."], "caution": "Some of these results are doubtful; see the notes after them.", "structure": {"cell": {"a": 22.845, "b": 5.484, "c": 5.39}, "sites": [["Sr", "8c", 0.1508, 0.0158, 0], ["Tb", "4a", 0, 0, 0.0029], ["Cu", "8c", 0.0729, 0.5007, 0.0033], ["Ga", "4b", 0.25, 0.5703, 0.9612], ["O", "4b", 0.25, 0.619, 0.6127], ["O", "8c", 0.0623, 0.2464, 0.25], ["O", "8c", 0.0647, 0.7528, 0.7563], ["O", "8c", 0.1762, 0.0433, 0.5257]], "relaxed_in": "r²SCAN+U (U = 3 eV on Cu)", "starting_structure": "a calculated one from the Materials Project"}, "values": {"neel_temperature_without_4f_moments_K": 227, "mean_field_temperature_without_4f_moments_K": 393, "curie_weiss_temperature_without_4f_moments_K": -335, "model_keeps_the_order": true, "magnon_bandwidth_meV": 424, "fastest_magnon_speed_km_per_s": 140, "mean_spins_with_what_they_induce_μB": {"Cu": 0.65}, "chief_couplings": [{"pair": "Cu–Cu", "distance_Å": 3.33, "neighbours": 1, "spins": "opposed", "J_meV": -2.5}, {"pair": "Cu–Cu", "distance_Å": 3.84, "neighbours": 4, "spins": "opposed", "J_meV": -20.3}, {"pair": "Cu–Cu", "distance_Å": 5.09, "neighbours": 4, "spins": "parallel", "J_meV": 0.5}, {"pair": "Cu–Cu", "distance_Å": 5.39, "neighbours": 2, "spins": "parallel", "J_meV": 4.7}, {"pair": "Cu–Cu", "distance_Å": 5.48, "neighbours": 2, "spins": "parallel", "J_meV": 5.8}, {"pair": "Cu–Cu", "distance_Å": 7.69, "neighbours": 4, "spins": "parallel", "J_meV": -4.7}, {"pair": "Cu–Cu", "distance_Å": 8.09, "neighbours": 1, "spins": "parallel", "J_meV": -0.02}, {"pair": "Cu–Cu", "distance_Å": 10.78, "neighbours": 2, "spins": "parallel", "J_meV": 1.6}]}, "ground_state": {"method": "r²SCAN+U", "program": "our DFT code", "energy_above_hull_meV_per_atom": 0, "magnetic_order_without_4f_moments": "antiferromagnetic"}, "notes_on_the_results": {"notes": ["In this calculation it is an insulator. The 4f spins of Tb are left out, since those electrons are held in the core. So these results are for the other spins alone. In the real crystal the 4f spins couple to those, which can change the order, its temperature and its magnons, most where the other spins' own couplings are weak.", "All of one atom's couplings add up to: Cu +102 meV. In such a sum each counts as positive where it favours this order. The model fades them out between 7 and 14 Å, and each sum is of the faded ones, though the chief couplings are given whole. In the model, parallel spins lie 94 meV per spin above this order, with the structure held.", "This order isn't quite stable in the model, but cooling it in UppASD finds nothing that is lower by a thousandth of its energy.", "In one direction its order has next to no stiffness, since its layers or chains are hardly coupled or since couplings cancel, and a lone layer or chain of such spins never quite orders. So the Monte Carlo's figure is only an estimate: the temperature at which the order spreads across the finite sample that was simulated, or across one of its layers. Whether and where the real crystal orders would depend on its anisotropy and on quantum fluctuations, which are left out.", "The magnons are from linear spin-wave theory without anisotropy. The long waves' speed in the slowest direction couldn't be settled.", "The response is on a k-mesh of 72 points, with a smearing of 0.05 eV.", "On Cu, r²SCAN's magnons are probably too high, as Sr₂CuO₂Cl₂'s are by nearly half."]}, "run_times": {"this_property": ["Our DFT code, r²SCAN single point (26 atoms, 48 k-points, spin-polarised, light settings): 27 s on 16 vCPUs (AMD EPYC).", "Our DFT code, r²SCAN single point with exchange couplings (26 atoms, 72 k-points, spin-polarised): 6.0 min on 16 vCPUs (Intel Xeon).", "UppASD, classical Heisenberg Monte Carlo temperature scan with the model's ground state and spin waves (4 spins and 264 couplings per cell, supercells of some thousands of spins): 5.0 min on 2 vCPUs (AMD EPYC).", "Together these used 1.9 vCPU-hours."]}}